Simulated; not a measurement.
{"formula": "SrCaMgF6", "space_group": "P-31c", "property": "relaxed structure and formation energy", "method": {"name": "r²SCAN", "program": "dft", "known_error": "On oxides and halides in our tests, it missed measured formation enthalpies by 0.07 eV per atom and volumes by 1% on average. Its competing phases and elements may have used one too. Put on one zero, their energies agreed within 0.13 meV per atom in nine of ten, but about one magnetic run in fifty ended in another state."}, "notes": ["A learned potential took the relaxation's first steps, and DFT finished it. No distortion of lower symmetry was looked for, except any that an order of spins or orbitals brings, so the crystal may be unstable against one.", "The hull is built from a list of measured and predicted phases of these elements, in the same method. Most of those were relaxed by a learned potential and then loosely by DFT, which in a few left the potential's cell as it was.", "The formation energy is relative to fcc Sr (ferromagnetic in r²SCAN, unlike the real metal; the moments lower that metal by about 8 meV per Sr atom), fcc Ca, hcp Mg and F₂ molecules.", "Our list of phases has no other structure of this formula, so none was compared.", "The gap of a halide in r²SCAN is typically 25 to 35% too narrow, by our tests."], "structure": {"cell": {"a": 5.596, "c": 10.064}, "sites": [["Sr", "2b", 0, 0, 0], ["Ca", "2c", "1/3", "2/3", 0.25], ["Mg", "2d", "2/3", "1/3", 0.25], ["F", "12i", 0.0335, 0.372, 0.6405]], "relaxed_in": "r²SCAN", "before_relaxation": {"source": "a calculated one from the Alexandria database", "space_group": "P-31c", "cell": {"a": 5.67, "c": 10.156}, "sites": [["Sr", "2b", 0, 0, 0], ["Ca", "2c", "1/3", "2/3", 0.25], ["Mg", "2d", "2/3", "1/3", 0.25], ["F", "12i", 0.0323, 0.371, 0.6403]]}}, "values": {"formation_energy_eV_per_atom": -4.028, "energy_above_hull_meV_per_atom": 79, "cohesive_energy_eV_per_atom": 5.23, "band_gap_eV": 7.67, "gap_is_direct": true, "least_direct_gap_eV": 7.67, "density_g_per_cm3": 3.24, "volume_Å3_per_atom": 15.16, "magnetic_order": "none", "dimensions_of_bonding": 3, "is_polar": false, "nearest_neighbours_Å": {"Mg–F": 2.0, "Ca–F": 2.24, "Sr–F": 2.45}, "neighbours": {"Sr": "6 F at 2.45 Å [SrF₆ octahedron]", "Ca": "6 F at 2.24 Å [CaF₆ octahedron, angles 75 to 98°]", "Mg": "6 F at 2.00 Å [MgF₆ octahedron]", "F": "1 Mg at 2.00 Å, 1 Ca at 2.24 Å and 1 Sr at 2.45 Å"}, "shortest_distances_of_other_pairs_Å": {"Ca–Mg": 3.23}, "lowest_mixture_of_other_formulas": [{"formula": "CaF2", "space_group": "Fm-3m", "share_of_atoms": 0.333, "formation_energy_eV_per_atom": -4.245, "structure_is_from": "the Materials Project"}, {"formula": "MgF2", "space_group": "P4_2/mnm", "share_of_atoms": 0.333, "formation_energy_eV_per_atom": -3.835, "structure_is_from": "the Materials Project"}, {"formula": "SrF2", "space_group": "Fm-3m", "share_of_atoms": 0.333, "formation_energy_eV_per_atom": -4.24, "structure_is_from": "the Materials Project"}], "energy_above_that_mixture_meV_per_atom": 79}, "notes_on_the_results": {"notes": ["Through its 6 F, Sr shares corners with 6 Ca and 6 Mg. Through its 6 F, Ca shares edges with 3 Mg, and corners with 6 Sr. Through its 6 F, Mg shares edges with 3 Ca, and corners with 6 Sr.", "No moments survive from a start with parallel spins.", "The band gap is direct, at Γ. The valence bands are as high at a point near k = (0.21, 0, 0), to within 0.01 eV. Here k is in the reciprocal axes of the conventional cell."]}, "run_times": {"relaxation_and_ground_state": ["The learned potential PET-MAD, first guess at the structure, which DFT may not use (18 atoms): 12 s on 4 vCPUs (AMD EPYC).", "r²SCAN single point, 2 runs (18 atoms): 14 s (48 k-points, spin-polarised) and 17 s (196 k-points) on 4 vCPUs (AMD EPYC).", "r²SCAN relaxation (18 atoms, 48 k-points, 5 steps): 12 s on 4 vCPUs (AMD EPYC).", "r²SCAN single point with band energies, 2 runs (18 atoms, 48 k-points): 15 s (bands at 27 k-points) and 16 s (bands at 36 k-points) on 4 vCPUs (AMD EPYC).", "Together these used 5.7 vCPU-minutes."]}}